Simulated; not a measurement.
{"formula": "Tl2HgSnSe4", "space_group": "I-42m", "property": "Seebeck coefficient against doping and temperature", "of": {"carriers": "electrons"}, "method": {"name": "Boltzmann equation at a constant relaxation time, on HSE06's bands with spin–orbit coupling, as our own script fitted them to its levels and r²SCAN's", "program": "The DFT code and BoltzTraP2 26.3.1", "known_error": "In our tests on 16 doped crystals with gaps under 1 eV in r²SCAN, it missed 66 measured coefficients by 20 μV/K in the median, and nine in ten by under 70."}, "notes": ["BoltzTraP2 interpolated the bands from 121 k-points that symmetry leaves distinct, and misses further points near the edges by about 1 meV.", "Each mass is that of one parabolic band with as many electrons and the same conductivity or Seebeck coefficient. Those are of the electrons alone, and count the undoped crystal's own among them.", "The values without an axis are for grains of all orientations side by side.", "While one sign of carrier conducts, the coefficient depends on how the relaxation time changes with energy, and not on its length. The second set of values has scattering in proportion to the density of states, which in doped crystals missed measurements by more, nearly always falling short, and sometimes had the wrong sign.", "Doping only moves the Fermi level in the static crystal's bands, which is crude at 10²¹ per cm³. Phonon drag and polarons are left out, and whether the crystal can be so doped or so heated isn't calculated.", "The remaining notes are on the crystal's structure and ground state.", "Without spin–orbit coupling, a narrow gap in r²SCAN+rVV10 of a compound of Sb, Te, Hg or Tl can be too wide as well as too narrow."], "caution": "Some of these results are doubtful; see the notes after them.", "values": {"net_doping_per_cm3": [1e+18, 1e+19, 1e+20, 1e+21], "seebeck_coefficient_microvolt_per_K": {"300 K": [-426, -234, -99, -32], "600 K": [-549, -354, -189, -60], "900 K": [-584, -428, -244, -82]}, "seebeck_coefficient_with_scattering_by_density_of_states_microvolt_per_K": {"300 K": [-372, -184, -47, -9], "600 K": [-466, -272, -108, -21], "900 K": [-476, -334, -157, -33]}, "seebeck_coefficient_by_axis_microvolt_per_K": {"a": {"300 K": [-418, -226, -90, -34], "600 K": [-535, -341, -178, -64], "900 K": [-560, -418, -238, -88]}, "c": {"300 K": [-446, -255, -115, -29], "600 K": [-576, -380, -205, -54], "900 K": [-624, -444, -253, -74]}}, "conductivity_over_relaxation_time_1e18_per_ohm_m_s": {"300 K": [0.05, 0.5, 5.0, 64], "600 K": [0.052, 0.52, 5.4, 61], "900 K": [0.058, 0.55, 5.6, 56]}, "conductivity_over_relaxation_time_by_axis_1e18_per_ohm_m_s": {"a": {"300 K": [0.054, 0.53, 4.8, 55], "600 K": [0.051, 0.51, 5.0, 53], "900 K": [0.054, 0.51, 5.1, 49]}, "c": {"300 K": [0.042, 0.43, 5.5, 83], "600 K": [0.053, 0.54, 6.3, 77], "900 K": [0.065, 0.63, 6.8, 70]}}, "undoped_seebeck_coefficient_microvolt_per_K": {"600 K": 21, "900 K": -56}, "undoped_seebeck_coefficient_with_scattering_by_density_of_states_microvolt_per_K": {"600 K": 142, "900 K": 106}, "undoped_seebeck_coefficient_by_axis_microvolt_per_K": {"a": {"600 K": 162, "900 K": 66}, "c": {"600 K": -450, "900 K": -390}}, "undoped_conductivity_over_relaxation_time_1e18_per_ohm_m_s": {"600 K": 0.00049, "900 K": 0.018}, "undoped_conductivity_over_relaxation_time_by_axis_1e18_per_ohm_m_s": {"a": {"600 K": 0.00057, "900 K": 0.02}, "c": {"600 K": 0.00034, "900 K": 0.015}}, "undoped_carriers_of_each_sign_per_cm3": {"600 K": 4500000000000000.0, "900 K": 1.7e+17}, "fermi_level_above_the_conduction_band_bottom_eV": {"300 K": [-0.06, 0.01, 0.13, 0.42], "600 K": [-0.18, -0.06, 0.1, 0.41], "900 K": [-0.33, -0.15, 0.06, 0.39]}, "conductivity_mass_in_electron_masses": {"300 K": [0.56, 0.57, 0.56, 0.44], "600 K": [0.54, 0.54, 0.52, 0.46], "900 K": [0.51, 0.51, 0.5, 0.5]}, "seebeck_mass_in_electron_masses": {"300 K": [0.59, 0.6, 0.77, 1.1], "600 K": [0.77, 0.78, 0.94, 1.0], "900 K": [0.93, 0.93, 1.0, 0.96]}, "highest_power_factor_over_relaxation_time_1e10_W_per_m_K2_s": {"300 K": 10, "600 K": 31, "900 K": 50}, "doping_at_that_power_factor_per_cm3": {"300 K": 4e+20, "600 K": 4e+20, "900 K": 4e+20}, "seebeck_coefficient_at_that_power_factor_microvolt_per_K": {"300 K": -67, "600 K": -108, "900 K": -137}, "with_a_coefficient_of_at_least_100_microvolt_per_K": {"highest_power_factor_over_relaxation_time_1e10_W_per_m_K2_s": {"300 K": 4.8}, "doping_at_that_power_factor_per_cm3": {"300 K": 1e+20}, "seebeck_coefficient_at_that_power_factor_microvolt_per_K": {"300 K": -100}}, "gap_of_these_bands_eV": 0.91}, "structure": {"cell": {"a": 8.029, "c": 6.931}, "sites": [["Tl", "4c", 0, 0.5, 0], ["Hg", "2a", 0, 0, 0], ["Sn", "2b", 0, 0, 0.5], ["Se", "8i", 0.1749, 0.1749, 0.2681]], "relaxed_in": "r²SCAN+rVV10", "starting_structure": "a calculated one from the Materials Project"}, "ground_state": {"method": "r²SCAN+rVV10", "program": "dft", "energy_above_hull_meV_per_atom": 0, "magnetic_order": "none"}, "notes_on_the_results": {"notes": ["The bands are r²SCAN's, corrected by a fit to HSE06's own levels at 36 k-points. Near the edges the fit misses a point that is left out of it by about 2 meV, on average.", "The bands have a gap of 0.91 eV, against a gap of 0.75 eV in r²SCAN with spin–orbit coupling.", "Within 0.3 eV of their bottom, the conduction bands have minima at the zone-boundary point k = (1, 0, 0) (one valley) and at a point near k = (0.5, 0.5, 0.25) (4 valleys, 0.17 eV higher). Here k is in the reciprocal axes of the conventional cell. Valleys with a barrier of under 15 meV between them count as one.", "The undoped crystal's own electrons and holes change the coefficient by 10 μV/K or more up to 10¹⁸ per cm³ at 900 K, and the second set's often at heavier doping and lower temperature too. Those values hang on the gap, and on giving electrons and holes the same relaxation time.", "The undoped values hang on the gap, and the coefficient above all on the assumption that electrons and holes have the same relaxation time. At 900 K the two sets disagree even in its sign, so the bands alone don't settle it. At 600 K they hold only for a perfect crystal, since a real one's defects can outnumber so few carriers. At 300 K the gap is too wide for the sums to give them.", "The highest power factor is sought among the dopings of 10¹⁷ to 10²¹ per cm³ that give the coefficient the carriers' own sign, and leave the Fermi level within 0.5 eV of the gap. At 300 K its coefficient is under 100 μV/K in size, so the carriers' own conduction of heat would leave a poor thermoelectric."]}, "run_times": {"this_property": ["r²SCAN single point, 2 runs (8 atoms): 9 s (45 k-points) and 14 s (192 k-points) on 4 vCPUs (AMD EPYC).", "r²SCAN single point with band energies, 2 runs (8 atoms, 5×5×5 k-mesh): 12 s (bands at 9 k-points) and 20 s (bands at 60 k-points) on 4 vCPUs (AMD EPYC).", "r²SCAN+SOC single point with band energies, 4 runs (8 atoms, 5×5×5 k-mesh): from 15 s (bands at 6 k-points) to 37 s (bands at 89 k-points) on 16 vCPUs (AMD EPYC), summing to 1.8 min.", "Gaussian-process model of a hybrid's correction to the bands, 3 runs: 1 s each on 4 vCPUs (AMD EPYC), summing to 3 s.", "HSE06+SOC single point with band energies, 2 runs (8 atoms, 3×3×3 k-mesh, light settings): 2.3 min (bands at 12 k-points) and 3.2 min (bands at 18 k-points) on 16 vCPUs (AMD EPYC).", "BoltzTraP2, band interpolation and Boltzmann transport (8 atoms, 10 bands, 121 irreducible k-points): 3 s on 4 vCPUs (AMD EPYC).", "BoltzTraP2, band interpolation and search for valleys (8 atoms, 10 bands, 121 irreducible k-points): 2 s on 4 vCPUs (AMD EPYC).", "Together these used 2.0 vCPU-hours."]}}